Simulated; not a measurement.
{"material": "amorphous Ge₂₄As₁₀Te₄₂Se₂₄", "nominal_atomic_percent": {"As": 10.0, "Ge": 24.0, "Se": 24.0, "Te": 42.0}, "how_its_cells_were_made": "A learned potential (a NEP) cooled 6 melts of about 100 atoms (starting temperature 1200 K) at 0.7 K/ps, under 0.3 GPa, and another, PET-MAD, annealed them. VASP, in r²SCAN+rVV10 without spin, then relaxed each glass's atoms and volume at 0 K. The melts were cooled under a load, which was chosen to bring six trial glasses near their measured densities. So fast a quench leaves more disorder than a real glass has, and the composition may really crystallise or unmix.", "cell": "Number 5 of 6. One cell's values scatter about the glass's.", "atoms_in_the_cell": {"As": 10, "Ge": 24, "Se": 24, "Te": 42}, "structure": {"method": "A learned potential's quench, last relaxed in r²SCAN+rVV10 by our DFT code.", "cubic_cell_side_angstrom": 14.81, "positions_angstrom": {"As": [[8.43, 3.27, 12.97], [9.48, 8.89, 8.74], [2.17, 4.62, 13.84], [11.57, 10.21, 0.21], [5.38, 11.07, 13.62], [7.98, 8.62, 13.91], [13.86, 2.36, 11.34], [0.34, 7.74, 7.41], [8.3, 3.06, 9.22], [14.7, 4.6, 0.04]], "Ge": [[2.0, 14.48, 4.72], [1.23, 10.92, 11.14], [1.71, 13.44, 8.01], [3.16, 13.74, 11.81], [1.1, 3.87, 4.96], [7.55, 11.92, 7.22], [7.86, 2.17, 4.45], [5.84, 3.36, 1.11], [5.35, 14.69, 6.44], [0.02, 10.18, 7.67], [13.13, 5.75, 11.36], [12.77, 6.58, 2.43], [3.07, 5.53, 7.32], [2.41, 2.57, 2.0], [9.45, 14.39, 2.23], [10.67, 3.24, 3.42], [11.5, 7.94, 13.97], [13.57, 9.68, 4.39], [13.39, 0.16, 2.18], [13.95, 11.54, 2.75], [2.06, 2.12, 13.39], [6.91, 6.08, 7.99], [7.36, 8.72, 5.66], [8.76, 11.82, 3.24]], "Se": [[13.45, 7.74, 12.6], [2.61, 7.72, 8.17], [14.05, 10.76, 9.87], [3.44, 4.6, 1.2], [9.69, 7.86, 12.38], [1.25, 4.04, 7.48], [12.06, 12.95, 3.07], [14.6, 1.46, 13.49], [5.94, 10.27, 6.72], [8.57, 12.99, 5.4], [6.37, 2.08, 6.31], [7.48, 10.54, 12.52], [13.94, 10.45, 0.58], [9.05, 11.25, 8.96], [0.08, 3.0, 1.87], [6.19, 6.68, 5.79], [10.11, 1.61, 5.08], [8.52, 4.67, 10.97], [2.97, 2.08, 4.22], [8.77, 4.69, 7.5], [7.33, 7.95, 9.4], [11.77, 8.62, 3.2], [9.59, 8.51, 6.37], [6.36, 13.63, 8.35]], "Te": [[8.54, 0.87, 11.88], [12.68, 3.66, 8.13], [7.27, 5.66, 0.88], [2.83, 1.42, 10.99], [10.99, 5.91, 0.69], [7.1, 0.88, 2.36], [0.63, 4.56, 11.06], [6.69, 12.31, 1.37], [11.63, 11.22, 12.58], [5.55, 13.63, 12.77], [14.16, 14.48, 8.44], [4.53, 13.26, 4.46], [3.23, 5.6, 4.74], [12.47, 10.45, 6.63], [11.89, 3.73, 12.38], [6.05, 6.81, 13.42], [11.07, 1.64, 1.29], [3.37, 0.77, 0.4], [3.99, 8.64, 0.44], [3.13, 0.77, 7.49], [12.6, 4.79, 4.34], [1.3, 12.96, 2.26], [7.64, 9.25, 3.14], [12.06, 6.16, 9.0], [13.1, 13.7, 5.99], [2.07, 8.63, 12.03], [0.37, 6.78, 1.45], [5.89, 2.75, 13.28], [4.94, 4.78, 9.04], [3.02, 10.6, 2.51], [8.45, 4.65, 3.68], [8.96, 13.14, 14.75], [11.23, 0.33, 11.37], [12.02, 13.7, 13.73], [3.23, 12.07, 9.74], [4.63, 9.46, 11.5], [13.79, 1.28, 4.66], [10.63, 1.83, 8.7], [1.9, 11.48, 6.28], [0.78, 8.05, 4.8], [4.92, 8.06, 2.89], [1.18, 12.62, 13.1]]}}, "density": {"method": "The volume that VASP's r²SCAN+rVV10 gave after the learned potential's quench.", "known_error": "It was about 4% under the measured density in 32 chalcogenide glasses and films.", "g_per_cm3": 4.98}, "thermal_conductivity": {"method": "Calculated by the harmonic theory of Allen and Feldman, in r²SCAN+rVV10 without spin, by our plane-wave PAW DFT code. That relaxed the cell's atoms again at its volume, to 0.003 eV/Å, and found its force constants by perturbation theory, at 300 eV and Γ. They were interpolated to 4×4×4 wavevectors, with the long-ranged forces of the Born charges. A mode's diffusivity sums its couplings to the others by the heat flux, and we gave that sum's delta function a Gaussian's standard deviation of 0.33 meV, which is four spacings of the lower half of the modes. The modes have Bose–Einstein statistics, and the structure is frozen at every temperature. Anharmonicity, the long free paths of sound waves, any electrons' heat and a film's interfaces are left out.", "known_error": "It usually reads low, and it failed its check on changes. For about 35 chalcogenide glasses and films at room temperature, it gave a median of about 0.75 of the measured value, and 0.6 to 1.15 for eight in ten. Most bulk selenides read about 0.7, as did Ge₂Sb₂Te₅, the best-measured film, while one laboratory's films and two Te-rich glasses mostly read high. It followed the changes among bulk Ge–Ga–Se glasses, but among like tellurides it did worse than assuming none. Other temperatures are unchecked, and many such glasses soften or crystallise below 600 K.", "at_300_k_w_per_m_k": 0.13, "along_x_y_and_z_at_300_k_w_per_m_k": [0.127, 0.141, 0.122], "by_temperature_w_per_m_k": {"100 K": 0.122, "150 K": 0.127, "200 K": 0.129, "250 K": 0.129, "300 K": 0.13, "400 K": 0.131, "500 K": 0.131, "600 K": 0.131}}, "dielectric_response": {"method": "Perturbation theory in r²SCAN+rVV10 by our DFT code, on one shifted k-point, with the ions' part from the harmonic modes at Γ. One soft mode can dominate that part in a cell.", "known_error": "These weren't checked against measurements, and defect levels in a quenched cell's gap can inflate them. In 99 chalcogenide cells the electronic constant was a median 6% above that of a method in VASP, and the static one 9%. In this cell, the program warned that the k-points may be too few for this response.", "electronic_dielectric_constant": 12.7, "static_dielectric_constant": 22.3, "mean_born_charges_e": {"As": 1.56, "Ge": 2.27, "Se": -1.59, "Te": -0.76}}, "run_times": ["r²SCAN+rVV10 relaxation, perturbation theory with a field and Allen–Feldman sums in our DFT code (100 atoms): 3,081 s on 16 vCPUs (AMD EPYC)."]}